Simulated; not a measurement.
{"material": "amorphous SiO₂/largely crystalline HfO₂ with an oxide layer of 75% Nb and 25% Ta", "family": "dipole layers between amorphous silica and largely crystalline hafnia", "design": {"dopant": "Ta", "codopant": "Nb", "share": 75}, "added_cations_1e14_per_cm2": {"Nb": 5.44, "Ta": 1.81}, "method": "Learned potentials made this structure. NEP89 quenched the two films, and PET-MAD relaxed them, and then, with every mass set to 25 u, melted the middle of the stack at 5000 K, held it at 3200 K for 4.5 ps, cooled it to 1400 K in 9 ps and then to 100 K, and relaxed it. r²SCAN in our DFT code at 500 eV (PAW, Γ point, dipole correction) then relaxed it for up to 12 steps, towards 0.12 eV/Å. Atoms tagged 0 stayed where the potentials put them, and those tagged 2 moved as one body. The undoped stacks' and crystalline oxides' values were calculated beforehand in our DFT code, with the same PAW files. A threshold shift is the vacuum step of a blank, which is the same stack with a layer of HfO₂, less this stack's.", "check_against_measurements": {"summary": "This method missed its check against measured shifts twice. At first, against the stack with no layer, only three of La, Al, Y, Mg and Sc had the right sign, where four were asked. The blank was brought in after that, and Ti, Ta, Sr and three lanthanides were tried, the last with Y standing in for them in the melt. Differences between layers were then 0.32 V off (root mean square), where 0.25 was allowed and predicting no change gives 0.44. Against the blank, ten of the 11 shifts were too negative, and two of the three measured as positive weren't reproduced. The most negative shift was about twice the largest reported for it, and for the four new elements with negative measured shifts, differences were no better than predicting none. So the check supports a large change's direction, and not its size. Most measured doses are unknown, and two values are inferred from abstracts. The other elements, and the gap, thickness and energy, are unchecked.", "properties": {"threshold shift": {"bar": "missed, with differences between layers 0.32 V off, where 0.25 was allowed and predicting no change gives 0.44, and two of three measured positive shifts not reproduced", "least_change_taken_as_resolved": "0.75 V"}}}, "limits": "There is no silicon channel, gate metal or fixed charge, and the layer was put at the interface by hand. The potentials have no explicit long-range electrostatics. PET-MAD's energies favour large dipoles more than r²SCAN's do, so it probably exaggerates differences between layers. The slab's free faces can set its gap. The melt's height is fixed by an assumed volume for each oxide, which the added thickness mostly repeats.", "zero_of_the_shifts": "The blank only adds HfO₂ to HfO₂, which should shift nothing, yet its vacuum step lies 0.26 ± 0.05 V from that of the stack with no layer, for an unknown cause. So the zero of these shifts is unsure by about that much, and those from the blank were mostly more negative than the measured ones.", "cells": 128, "threshold_shift_V": {"mean": -0.292, "standard_error": 0.065}, "added_thickness_angstrom": {"mean": 3.323, "standard_error": 0.025}, "slab_gap_r2SCAN_plus_HSE06_opening_eV": {"mean": 4.133, "standard_error": 0.043}, "energy_per_cation_from_crystalline_oxide_eV": {"mean": 0.034, "standard_error": 0.031}, "single_cells_shifts_V": [-0.21, -1.07, 0.03, -0.21, -0.82, 0.09, -0.19, -0.39, -0.21, -0.78, -0.78, -0.72, -0.54, 0.14, -0.2, -1.38, -0.87, -0.95, 1.02, -0.03, -1.18, 1.43, 0.47, 0.04, 0.67, -0.61, -0.2, -0.14, -0.57, 0.11, -0.35, -0.68, -0.78, 0.19, 0.45, -1.82, -0.42, 0.19, 0.12, 1.31, -1.2, 0.79, 1.52, 0.31, -2.71, 0.45, 1.27, 0.32, 0.26, 1.11, -0.05, 0.17, -0.13, -0.01, 0.31, -0.11, -0.87, -0.82, 0.41, -1.15, -0.01, -0.68, -0.04, 0.33, -0.14, -0.64, 0.25, 0.21, -0.98, 0.01, -1.27, -0.05, 0.65, -0.35, -0.05, -0.71, 0.15, -0.78, -0.8, -0.47, -1.11, -0.29, -0.18, -1.34, -0.51, -0.45, -0.45, -0.08, 0.26, -0.83, -0.09, 0.04, -0.92, -0.52, -0.77, 0.1, -0.78, -0.28, 0.06, -1.61, -0.98, -1.09, 0.61, -0.33, -0.24, -1.24, -0.83, -0.2, 0.61, 0.49, -0.25, -0.57, 0.01, -0.33, 0.11, 0.16, 0.18, -1.13, -0.34, 0.09, -2.21, -0.17, 0.91, -0.96, -3.23, -0.54, -0.41, -0.36], "report": "Means over 128 cells, each ± its standard error. Of its oxygens, 23% also bind Si and 53% Hf. Its depths have a standard deviation of 1.9 Å.\nTa: effective coordination number 5.0, with Ta–O bonds of 1.93 Å. Of its oxygens, 21% also bind Si and 49% Hf. Its depths have a standard deviation of 1.9 Å.\nAgainst the stack with no layer, Si–O–Si bridges change by −0.6 ± 0.2 a cell, and oxygens on just one Si by +1.2 ± 0.3. Against the blank, whose HfO₂ itself opens about two bridges, they change by +1.5 ± 0.2 and −2.9 ± 0.4.\nThickness added to the stack with no layer: +3.32 ± 0.02 Å. The melt was held 3.20 Å taller, by an assumed 44.1 Å³ for each added cation with its oxygen, so this thickness mostly repeats an input.\nGap of the whole slab: 4.13 ± 0.04 eV, against 5.09 in the blank. It is r²SCAN's mean of 3.06 eV, plus the 1.07 eV that HSE06 adds in 4 of the cells.\nIn r²SCAN the highest filled state lies 95% on O, with 46% in the two unmelted outer layers. In r²SCAN the lowest empty state lies 61% on Nb, 32% on O, with 1% in the two unmelted outer layers. A state's shares are as our DFT code divides it among the atoms, and another division would give other shares.\nEnergy to take in a cation from Nb₂O₅ (space group 15, relaxed in r²SCAN in VASP) and Ta₂O₅ (space group 15, relaxed in r²SCAN in VASP): +0.03 ± 0.03 eV. It includes what the fast quench leaves in the glass.\nr²SCAN's root mean square force on the melted atoms was 0.18 eV/Å before it relaxed them. The largest force left in a cell has a median of 0.10 eV/Å, and is at most 2.28.", "run_times": ["melt and quench of 2 cells with the learned potential PET-MAD, 64 runs (172 atoms): 2,526 to 6,703 s each on 4 vCPUs (AMD EPYC, Intel Xeon).", "r²SCAN relaxation in our DFT code, 128 runs (172 atoms): 105 to 1,336 s each on 16 vCPUs (AMD EPYC, Intel Xeon).", "HSE06 single point in our DFT code, 4 runs (172 atoms): 536 to 884 s each on 16 vCPUs (AMD EPYC)."]}